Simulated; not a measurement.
{"formula": "ScNi4Pd", "space_group": "F-43m", "property": "magnetic ground state among collinear orders", "method": {"name": "r²SCAN", "program": "dft", "known_error": "On metals of V to Ni other than oxides and halides in our tests, it told rightly whether a magnet has a net moment or is an antiferromagnet in 82 of 96, made strong magnets' net moments 14% too large on average, and gave moments to 13 of 22 that have no magnetic order. Its competing phases and elements may have used any of our builds. Put on one zero, their energies agreed within 0.13 meV per atom in nine of ten, but about one magnetic run in fifty ended in another state."}, "notes": ["The moments are spins alone, and a site's is that within a sphere whose radius is about 0.4 of its atom's shortest bond.", "Moments that are too large can reverse the polarisation's sign, as they do in iron.", "In our tests r²SCAN made most magnetic metals' net moments too large, a few by over half. A weak moment can be several times too large, and even a large one may not be real."], "caution": "Some of these results are doubtful; see the notes after them.", "values": {"magnetic_order": "ferromagnetic", "kind_of_order_is_decided_in_this_method": true, "net_moment_μB_per_formula_unit": 1.81, "magnetisation_T": 0.28, "site_moments_μB": {"Sc": -0.09, "Ni": 0.52, "Pd": 0.07}, "spin_polarisation_at_fermi_level_percent": -53, "list_of_orders": [{"order": "parallel spins", "energy_meV_per_magnetic_atom": 0}, {"order": "no moments", "energy_meV_per_magnetic_atom": 12.3}, {"order": "spins opposed in half of the Ni–Ni pairs at 2.39 Å (0.2 μB on Ni)", "energy_meV_per_magnetic_atom": 15.5}]}, "structure": {"cell": {"a": 6.721}, "sites": [["Sc", "4a", 0, 0, 0], ["Ni", "16e", 0.6243, 0.6243, 0.6243], ["Pd", "4c", 0.25, 0.25, 0.25]], "relaxed_in": "r²SCAN", "starting_structure": "a calculated one from the Open Quantum Materials Database"}, "ground_state": {"method": "r²SCAN", "program": "dft", "energy_above_hull_meV_per_atom": 18}, "notes_on_the_results": {"notes": ["By their coarse meshes of k-points, the list's energies can be several meV off.", "The polarisation is averaged over about 0.1 eV, and is negative since it favours the minority spin.", "This is the lowest state found from nine collinear starts. The list's distances and energies, per Ni, are from rougher runs with fewer k-points, on the structure relaxed from parallel spins. With the two compared states relaxed and with the full k-points, the best other state lies 10.6 meV per Ni higher."]}}